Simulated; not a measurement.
{"formula": "Hf3Nb3Sn2", "space_group": "R32", "property": "Bader charges", "method": {"name": "r²SCAN, with Bader's analysis of the density", "program": "our DFT code", "known_error": "In our tests on over 100 crystals, our DFT code's and VASP's mean charges of an element differed by 0.01 e in the median, and by about 0.3 e at most, in perchlorates, where our DFT code's match a calculation with all the electrons."}, "notes": ["A Bader charge is not an oxidation state: in a salt it's usually smaller, and in an alloy it also counts how the atoms share the space.", "Our own script averages the atoms' charges, and gives any maximum of the density on a bond between two like atoms of a non-metal or metalloid to those atoms.", "Electrons between the atoms, as in an electride, count as an atom's unless the density has a maximum there.", "The values leave out spin–orbit coupling."], "caution": "The crystal's structure or ground state is in some doubt; see the notes after the results.", "values": {"mean_charges_e": {"Hf": 0.88, "Nb": -0.01, "Sn": -1.31}, "mean_basin_volumes_Å3": {"Hf": 16.9, "Nb": 19.8, "Sn": 25.4}}, "structure": {"cell": {"a": 7.662, "c": 9.48}, "sites": [["Hf", "9d", 0.7455, 0, 0], ["Nb", "9e", 0.2438, 0, 0.5], ["Sn", "6c", 0, 0, 0.2508]], "relaxed_in": "r²SCAN", "starting_structure": "a calculated one, made by putting other elements into a structure from the Materials Project or the Crystallography Open Database and relaxing it with the learned potential PET-OMat"}, "ground_state": {"method": "r²SCAN", "program": "our DFT code", "energy_above_hull_meV_per_atom": 71, "magnetic_order": "none", "kind_of_order_is_decided_in_this_method": false}, "notes_on_the_results": {"notes": ["The remaining notes are on the crystal's structure and ground state.", "The magnetic order is undecided, since the lowest states are too close to rank with confidence."]}, "run_times": {"this_property": ["Our DFT code, r²SCAN single point with Bader charges (8 atoms, 9×9×9 k-mesh): 68 s on 4 vCPUs (AMD EPYC)."]}}